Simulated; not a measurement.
{"formula": "CsMnCr2O8", "space_group": "P-1", "property": "altermagnetism and spin splitting", "method": {"name": "r²SCAN+U (U = 1.7 eV on Mn and 1 eV on Cr)", "program": "dft", "known_error": "Its classing of a given order agreed with a second analysis for all 137 antiferromagnets in our tests, so it is as sure as the calculated order and structure."}, "notes": ["The remaining notes are on the crystal's structure and ground state.", "In our tests on oxides, the gap in r²SCAN with a U missed measured ones by 0.5 eV on average, and was about as often too wide as too narrow.", "r²SCAN+U can choose the wrong magnetic order, or give one to a crystal that really has none.", "With a U, an order of the d orbitals can distort a crystal far more than it really does."], "structure": {"cell": {"a": 5.184, "b": 5.267, "c": 8.281, "alpha": 92.24, "beta": 90.36, "gamma": 118.59}, "sites": [["Cs", "1a", 0, 0, 0], ["Mn", "1b", 0, 0, 0.5], ["Cr", "2i", 0.3406, 0.6779, 0.2967], ["O", "2i", 0.0761, 0.7551, 0.3556], ["O", "2i", 0.2712, 0.3614, 0.3546], ["O", "2i", 0.3285, 0.0674, 0.6353], ["O", "2i", 0.3392, 0.6703, 0.103]], "relaxed_in": "r²SCAN+U (U = 1.7 eV on Mn and 1 eV on Cr)", "starting_structure": "a calculated one from the Alexandria database"}, "values": {"is_altermagnet": false, "largest_spin_moment_within_a_sphere_μB": 3.26}, "ground_state": {"method": "r²SCAN+U", "program": "dft", "energy_above_hull_meV_per_atom": 14, "magnetic_order": "antiferromagnetic"}, "notes_on_the_results": {"notes": ["In the calculated order, spins are opposed in all of the Mn–Mn pairs at 5.18 Å and in all at 5.27 Å. The real crystal's pattern can be another.", "It isn't an altermagnet, since a translation takes one spin's atoms to the other's, which makes the two spins' bands the same at every k-point. None of the orders that were searched is one.", "The remaining notes are on the crystal's structure and ground state.", "The crystal's relaxation began in space group P-3 with 12 atoms in the primitive cell, and didn't keep that symmetry."]}}